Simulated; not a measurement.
{"formula": "Cu2O", "space_group": "I4_1/amd", "property": "band gap under pressure", "method": {"name": "r²SCAN, from cells of slightly less and more volume with the shape and atoms relaxed, at 0 K", "program": "dft", "known_error": "In our tests of r²SCAN on nine mostly stiff crystals without moments, the gap's dE/d ln V was on average 1.0 eV from the measured one and its dE/dP 7 meV per GPa, though a soft crystal's error per GPa can be many times that."}, "notes": ["The remaining notes are on the crystal's structure and ground state.", "r²SCAN binds monovalent Cu in oxides too weakly against divalent Cu and the metal, by about 0.1 eV for each Cu atom in our test against measurement. So it makes Cu₂O unstable against CuO and Cu, though the real one is stable.", "r²SCAN puts Cu's and Ag's filled d levels too high, so such a compound's gap is typically 0.8 to 1.5 eV too narrow, and can close."], "caution": "The crystal's structure or ground state is in some doubt; see the notes after the results.", "structure": {"origin_choice": 2, "cell": {"a": 3.702, "c": 10.151}, "sites": [["Cu", "8e", 0, 0.25, 0.1538], ["O", "4a", 0, 0.75, 0.125]], "relaxed_in": "r²SCAN", "starting_structure": "a calculated one from the Open Quantum Materials Database"}, "values": {"gap_slope_with_pressure_meV_per_GPa": -30.1, "gap_slope_with_log_volume_eV": 1.8, "least_direct_gap_slope_with_log_volume_eV": 2.33, "hydrostatic_bulk_modulus_GPa": 59.8}, "measured": ["Measured on Cu2O (Pn-3m): bulk modulus 111.96 GPa (298 K, adiabatic).", "Measured on Cu2O (Pn-3m): bulk modulus 105 GPa.", "Measured on Cu2O (cuprite, Pn-3m): bulk modulus 110 GPa (300 K, adiabatic)."], "ground_state": {"method": "r²SCAN", "program": "dft", "energy_above_hull_meV_per_atom": 126, "band_gap_eV": 0.36, "magnetic_order": "none"}, "notes_on_the_results": {"notes": ["With 1% less and more volume (steps of 0.01 in ln V), and the shape and atoms relaxed, the pressure changes by +0.62 and −0.58 GPa, which is a bulk modulus of 59.8 GPa. Each 1% of volume changes a by −0.02% and c by 1.05%.", "The r²SCAN gap changes by −18 meV when squeezed and by +18 meV when stretched, so dE/d ln V is 1.80 eV and dE/dP is −30.1 meV per GPa.", "The least direct gap changes by −23 meV when squeezed and by +24 meV when stretched, so its dE/d ln V is 2.33 eV and its dE/dP is −38.9 meV per GPa.", "The remaining notes are on the crystal's structure and ground state.", "The crystal's relaxation began in space group P4_32_12 with 12 atoms in the primitive cell, and ended within 0.03 Å of the higher symmetry of space group I4_1/amd.", "Another structure of this formula, a measured one (COD 9007497) in space group Pn-3m, lies 100 meV per atom below the crystal."]}, "run_times": {"this_property": ["r²SCAN relaxation in a fixed cell, 5 runs (6 atoms, 576 k-points): from 6 s (1 step) to 11 s (3 steps) on 4 vCPUs (AMD EPYC), summing to 45 s.", "r²SCAN single point with band energies, 3 runs (6 atoms): from 8 s (400 k-points, bands at 37 k-points) to 8 s (288 k-points, bands at 53 k-points) on 4 vCPUs (AMD EPYC), summing to 24 s.", "Together these used 4.6 vCPU-minutes."]}}